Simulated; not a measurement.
{"formula": "VO", "space_group": "Pmmn", "property": "magnetic ordering temperature, exchange couplings and magnons", "method": {"name": "r²SCAN linear response, with a classical Monte Carlo", "program": "The DFT code and UppASD 6.0.2"}, "notes": ["These values belong to the calculated collinear order, which may well not be the real one, and another order would have others.", "The spins are turned slightly, with all the electrons free to relax, and the energy is mapped on E = −Σ J e·e over pairs of unit vectors, so a positive J favours parallel spins.", "The magnons are from linear spin-wave theory without anisotropy.", "The response leaves out the U with which the crystal was relaxed.", "The Curie–Weiss temperature is much rougher than an ordering temperature, and can have the wrong sign where couplings compete.", "A coupling's neighbours are the number of such pairs that an atom of its first site has, on average.", "With the same couplings, quantum spins S would have mean-field and Curie–Weiss temperatures (S + 1)/S times as large as these classical ones.", "The remaining notes are on the crystal's structure and ground state.", "A non-collinear magnetic order, of which none was calculated, may be lower.", "In our tests on oxides, the gap in r²SCAN with a U missed measured ones by 0.5 eV on average, and was about as often too wide as too narrow.", "r²SCAN+U can choose the wrong magnetic order, or give one to a crystal that really has none."], "caution": "The crystal's structure or ground state is in some doubt; see the notes after the results.", "values": {"neel_temperature_K": 713, "mean_field_temperature_K": 1170, "curie_weiss_temperature_K": -1830, "model_keeps_the_order": true, "magnon_bandwidth_meV": 271, "fastest_magnon_speed_km_per_s": 73, "slowest_magnon_speed_km_per_s": 23, "mean_spins_with_what_they_induce_μB": {"V": 2.65}, "chief_couplings": [{"pair": "V–V", "distance_Å": 2.95, "neighbours": 6, "spins": "opposed", "J_meV": -64.4}, {"pair": "V–V", "distance_Å": 3.15, "neighbours": 2, "spins": "parallel", "J_meV": -21.7}, {"pair": "V–V", "distance_Å": 3.15, "neighbours": 4, "spins": "parallel", "J_meV": -12.0}, {"pair": "V–V", "distance_Å": 4.3, "neighbours": 2, "spins": "parallel", "J_meV": 4.6}, {"pair": "V–V", "distance_Å": 5.34, "neighbours": 8, "spins": "half opposed", "J_meV": -1.3}, {"pair": "V–V", "distance_Å": 5.34, "neighbours": 4, "spins": "opposed", "J_meV": -0.4}, {"pair": "V–V", "distance_Å": 5.92, "neighbours": 2, "spins": "parallel", "J_meV": 3.7}]}, "structure": {"origin_choice": 2, "cell": {"a": 3.149, "b": 4.299, "c": 2.958}, "sites": [["V", "2a", 0.25, 0.25, 0.2146], ["O", "2b", 0.25, 0.75, 0.2818]], "relaxed_in": "r²SCAN+U (U = 1 eV on V)", "starting_structure": "a calculated one from the Materials Project"}, "ground_state": {"method": "r²SCAN+U", "program": "dft", "energy_above_hull_meV_per_atom": 0, "magnetic_order": "antiferromagnetic", "kind_of_order_is_decided_in_this_method": null}, "notes_on_the_results": {"notes": ["In this calculation it is an insulator.", "All of one atom's couplings add up to: V +302 meV. In such a sum each counts as positive where it favours this order. The model fades them out between 7 and 14 Å, and each sum is of the faded ones, though the chief couplings are given whole. In the model, parallel spins lie 387 meV per spin above this order, with the structure held.", "In the model this order is stable against every small turn, so no spiral, canting or other order lies lower.", "The response is on a k-mesh of 180 points, with a smearing of 0.05 eV.", "The remaining notes are on the crystal's structure and ground state.", "Whether the kind of order is decided isn't given, since it didn't pass our checks.", "The crystal's relaxation began in space group C2/m with 4 atoms in the primitive cell, and ended within 0.03 Å of the higher symmetry of space group Pmmn.", "The lowest calculated mixture of competing phases rests on the fitted energy of V, with which that metal's compounds are usually off by 0.1 eV for each of its atoms, and seldom by over 0.3. Alloys and other metal-rich compounds of V are left out in r²SCAN+U, and one of them might lower the mixture."]}, "run_times": {"this_property": ["r²SCAN single point (16 atoms, 5×5×5 k-mesh, spin-polarised, light settings): 18 s on 4 vCPUs (Intel Xeon).", "r²SCAN single point with exchange couplings (16 atoms, 180 k-points, spin-polarised): 2.3 min on 16 vCPUs (Intel Xeon).", "UppASD, classical Heisenberg Monte Carlo temperature scan with the model's ground state and spin waves (8 spins and 2,328 couplings per cell, supercells of some thousands of spins): 5.9 min on 2 vCPUs (AMD EPYC).", "Together these used 50 vCPU-minutes."]}}